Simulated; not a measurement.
{"series": "Scattering at the faces of Ir (fcc), with one adsorbed C in the cell", "what_changes": "the face", "about": "These values are gathered from the members' own records, and the series may have further members that aren't given here. A pair of members is compared in the methods that have both. The methods disagree on it if two put it in opposite orders, each by more than any stated margin, and it's otherwise too close to tell if one is within that margin. Signs are counted likewise. A percentage is null where the mean size is within the margin. Agreement between methods doesn't show that they're right.", "quantities": [{"quantity": "the defect's cross-section, in Å²", "methods_and_checks": ["Plane-wave PAW DFT in the DFT code gave the probabilities with which the face reflects each Bloch state at the Fermi level of a half-infinite crystal into each other one. Boltzmann's equation then gave what that costs a current along the face, with the crystal's own band velocities and one mean free path for all states. Nothing is fitted. Structures were relaxed in r²SCAN (with rVV10 under a sheet), in cells about 1 nm wide, but for steps and ordered layers. A learned potential first relaxed any defects and roughness, and annealed or melted any cover that was laid at random, which may have ordered. All methods share those structures. Faces and their endings were chosen by their geometry, and not by their energies. drift_lost is 0 for a face that keeps every electron's velocity along it, and 1 for a diffuse one, and it passes 1 where electrons are turned back. One minus it is the specularity that gives a thick film the same resistivity under Fuchs' boundary condition on this crystal's own Fermi surface. That isn't the one that the free-electron formula would fit, nor the share that keeps its wavevector. The added resistivity times the thickness is for one such face on a film that is much thicker than the mean free path, and doesn't depend on that path. Both are means over the current's directions in the face, unless one is named. A point defect's cross-section is the rise in drift_lost over the flat bare face's, times the area for each defect. The atoms are frozen. Left out are roughness on scales beyond the cell, any conduction by surface states or by a covering layer itself, collisions while an electron lingers at the face, and a thin film's own quantised bands. This method missed its lab check. The main method differed from 14 measured rises in resistivity of thin single-crystal films, of 6 elemental metals, by a factor of 1.8 on average (all too low), with a guessed roughness or cover and the other face diffuse. In the one magnet it was over fourfold too low. It differed from 12 measured effects of covering or roughening a face by a factor of 2.0 on average, and on differences between one metal's covers did hardly better than predicting none. Nearly all of those measurements are from one laboratory. No compound has a firm check. Earlier calculations of scattering at faces missed too. For adsorbates in eight small cells, a cutoff of 570 eV, a thicker slab and a denser self-consistent mesh each moved drift_lost by at most 1.5%, four times the summed k-points by at most 3% (but one bare face's by 7%), and a deeper and finer relaxation by at most 6%. Cells 1.5 times as wide moved it by at most 3% for four rough faces and by +13% for an oxidised one, and raised four lone adsorbates' cross-sections by 0 to 23%. A smearing of 0.2 eV can itself change a face's reflections. Quantum wave packets, in tight-binding models fitted to DFT, were run on wide unrelaxed films 4 to 10 nm thick, with a lifetime of 15 fs. Their rise over the bulk's resistivity was the following multiple of this model's for the same finite film: 1.07 to 1.4 for rough Cu(111) and Cu(100), 1.4 to 1.6 for rough Rh(111), 1.6 to 2.4 for rough Mo(100), 0.8 to 0.9 for flat Cu(111), 1.2 to 1.3 for flat Rh(111), and 1.6 to 1.9 for flat Mo(100). On flat Cu(100) they gave a rise of 2 to 4%, where this model gives under 0.5%."], "members": [{"member": "Ir(111)", "note": "It has one in each 102 Å².", "r²SCAN": 19.6, "PBEsol": 17.7, "LAK": 21.6, "PBEsol+SOC": 18.4}, {"member": "Ir(100)", "note": "It has one in each 118 Å².", "r²SCAN": 18.3, "PBEsol": 18.4, "LAK": 17.8, "PBEsol+SOC": 20.0}, {"member": "Ir(110)", "note": "It has one in each 125 Å².", "r²SCAN": 15.9, "PBEsol": 15.7, "LAK": 16.9, "PBEsol+SOC": 19.0}], "agreement": {"margin": 1.5, "all methods": {"on_each_member's_sign": {"agree": 3, "disagree": 0}, "on_each_pair's_order": {"agree": 0, "disagree": 1, "too_close_to_tell": 2}}, "PBEsol against r²SCAN": {"on_each_member's_sign": {"agree": 3, "disagree": 0}, "on_each_pair's_order": {"agree": 2, "disagree": 0, "too_close_to_tell": 1}, "mean_difference": -0.667, "mean_absolute_difference_as_percent_of_the_mean_size": 4.1, "mean_absolute_difference_in_changes_between_members_as_percent_of_their_mean_size": 54.1}, "LAK against r²SCAN": {"on_each_member's_sign": {"agree": 3, "disagree": 0}, "on_each_pair's_order": {"agree": 1, "disagree": 0, "too_close_to_tell": 2}, "mean_difference": 0.833, "mean_absolute_difference_as_percent_of_the_mean_size": 6.5, "mean_absolute_difference_in_changes_between_members_as_percent_of_their_mean_size": 67.6}, "PBEsol+SOC against r²SCAN": {"on_each_member's_sign": {"agree": 3, "disagree": 0}, "on_each_pair's_order": {"agree": 0, "disagree": 0, "too_close_to_tell": 3}, "mean_difference": 1.2, "mean_absolute_difference_as_percent_of_the_mean_size": 11.2, "mean_absolute_difference_in_changes_between_members_as_percent_of_their_mean_size": 116.2}}}, {"quantity": "the rise in resistivity times thickness for one defect on each nm², in µΩ cm nm", "methods_and_checks": ["Plane-wave PAW DFT in the DFT code gave the probabilities with which the face reflects each Bloch state at the Fermi level of a half-infinite crystal into each other one. Boltzmann's equation then gave what that costs a current along the face, with the crystal's own band velocities and one mean free path for all states. Nothing is fitted. Structures were relaxed in r²SCAN (with rVV10 under a sheet), in cells about 1 nm wide, but for steps and ordered layers. A learned potential first relaxed any defects and roughness, and annealed or melted any cover that was laid at random, which may have ordered. All methods share those structures. Faces and their endings were chosen by their geometry, and not by their energies. drift_lost is 0 for a face that keeps every electron's velocity along it, and 1 for a diffuse one, and it passes 1 where electrons are turned back. One minus it is the specularity that gives a thick film the same resistivity under Fuchs' boundary condition on this crystal's own Fermi surface. That isn't the one that the free-electron formula would fit, nor the share that keeps its wavevector. The added resistivity times the thickness is for one such face on a film that is much thicker than the mean free path, and doesn't depend on that path. Both are means over the current's directions in the face, unless one is named. A point defect's cross-section is the rise in drift_lost over the flat bare face's, times the area for each defect. The atoms are frozen. Left out are roughness on scales beyond the cell, any conduction by surface states or by a covering layer itself, collisions while an electron lingers at the face, and a thin film's own quantised bands. This method missed its lab check. The main method differed from 14 measured rises in resistivity of thin single-crystal films, of 6 elemental metals, by a factor of 1.8 on average (all too low), with a guessed roughness or cover and the other face diffuse. In the one magnet it was over fourfold too low. It differed from 12 measured effects of covering or roughening a face by a factor of 2.0 on average, and on differences between one metal's covers did hardly better than predicting none. Nearly all of those measurements are from one laboratory. No compound has a firm check. Earlier calculations of scattering at faces missed too. For adsorbates in eight small cells, a cutoff of 570 eV, a thicker slab and a denser self-consistent mesh each moved drift_lost by at most 1.5%, four times the summed k-points by at most 3% (but one bare face's by 7%), and a deeper and finer relaxation by at most 6%. Cells 1.5 times as wide moved it by at most 3% for four rough faces and by +13% for an oxidised one, and raised four lone adsorbates' cross-sections by 0 to 23%. A smearing of 0.2 eV can itself change a face's reflections. Quantum wave packets, in tight-binding models fitted to DFT, were run on wide unrelaxed films 4 to 10 nm thick, with a lifetime of 15 fs. Their rise over the bulk's resistivity was the following multiple of this model's for the same finite film: 1.07 to 1.4 for rough Cu(111) and Cu(100), 1.4 to 1.6 for rough Rh(111), 1.6 to 2.4 for rough Mo(100), 0.8 to 0.9 for flat Cu(111), 1.2 to 1.3 for flat Rh(111), and 1.6 to 1.9 for flat Mo(100). On flat Cu(100) they gave a rise of 2 to 4%, where this model gives under 0.5%."], "members": [{"member": "Ir(111)", "note": "It has one in each 102 Å².", "r²SCAN": 1.15, "PBEsol": 1.04, "LAK": 1.28, "PBEsol+SOC": 1.15}, {"member": "Ir(100)", "note": "It has one in each 118 Å².", "r²SCAN": 1.36, "PBEsol": 1.35, "LAK": 1.33, "PBEsol+SOC": 1.53}, {"member": "Ir(110)", "note": "It has one in each 125 Å².", "r²SCAN": 1.11, "PBEsol": 1.09, "LAK": 1.19, "PBEsol+SOC": 1.4}], "agreement": {"margin": 0.2, "all methods": {"on_each_member's_sign": {"agree": 3, "disagree": 0}, "on_each_pair's_order": {"agree": 0, "disagree": 0, "too_close_to_tell": 3}}, "PBEsol against r²SCAN": {"on_each_member's_sign": {"agree": 3, "disagree": 0}, "on_each_pair's_order": {"agree": 2, "disagree": 0, "too_close_to_tell": 1}, "mean_difference": -0.0467, "mean_absolute_difference_as_percent_of_the_mean_size": 3.9, "mean_absolute_difference_in_changes_between_members_as_percent_of_their_mean_size": null}, "LAK against r²SCAN": {"on_each_member's_sign": {"agree": 3, "disagree": 0}, "on_each_pair's_order": {"agree": 0, "disagree": 0, "too_close_to_tell": 3}, "mean_difference": 0.06, "mean_absolute_difference_as_percent_of_the_mean_size": 6.6, "mean_absolute_difference_in_changes_between_members_as_percent_of_their_mean_size": null}, "PBEsol+SOC against r²SCAN": {"on_each_member's_sign": {"agree": 3, "disagree": 0}, "on_each_pair's_order": {"agree": 1, "disagree": 0, "too_close_to_tell": 2}, "mean_difference": 0.153, "mean_absolute_difference_as_percent_of_the_mean_size": 12.7, "mean_absolute_difference_in_changes_between_members_as_percent_of_their_mean_size": null}}}]}